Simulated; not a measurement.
{"formula": "Pt2FeGe", "space_group": "Fmmm", "property": "orbital make-up of the electronic states", "method": {"name": "r²SCAN, with Löwdin's projections of the states", "program": "our DFT code", "known_error": "In our tests on 61 crystals, our DFT code and VASP agreed within 0.05 eV on a centre and 1 point on a share nine times in ten, but another choice of orbitals often changes a share by 10 to 60% of itself, and typically moves a centre by 0.1 eV, or by 0.3 for an early metal's d and 0.7 for a metal's p."}, "notes": ["Our DFT code projects the states on free atoms' orbitals, made orthogonal by Löwdin's method, and our own script averages over energy, so counts and shares are approximate.", "A shell's centre is the mean energy of the middle 80% of its filled states, over all its element's atoms, and its marks are the means around their 10% and 90% points. Its count includes its share of the bonds, so a formally empty shell has one too.", "Energies are from the Fermi level, and states are counted down to −12 eV, or −17 for Ge 4s and Ge 4p. A shell may have gaps between its marks, so its centre is a mean and needn't be a level. Weight in a distant band can pull a mark far out, and the centre too.", "Densities of states are of both spins, and are converged to about 5%, except beside narrow peaks and in dips. Those at the Fermi level are averaged over about 0.1 eV, so beside a steep edge they take in its tail.", "The rest of the states lies in shells that aren't named, such as most elements' outer s, or in no orbital, as between the atoms. Most metals' empty p shells aren't projected on, so their neighbours' counts and shares take in part of that weight.", "These states are calculated without spin–orbit coupling, which would split Pt 5d.", "The remaining notes are on the crystal's structure and ground state.", "r²SCAN puts the magnetic metals Cr, Fe and Co too low in energy beside many of their compounds, so one that has been made can seem unstable, most of all where that element is among its competing phases.", "r²SCAN can give a metal moments that are too large, or that the real one lacks, and can choose the wrong order."], "values": {"filled_shells": {"Pt 5d": {"electrons_per_atom": 9.0, "centre_eV": -3.99, "lower_mark_eV": -6.4, "upper_mark_eV": -1.8}, "Fe 3d": {"electrons_per_atom": 6.6, "centre_eV": -3.25, "lower_mark_eV": -5.4, "upper_mark_eV": -0.9}, "Ge 4s": {"electrons_per_atom": 1.5, "centre_eV": -9.8, "lower_mark_eV": -11.9, "upper_mark_eV": -2.3}, "Ge 4p": {"electrons_per_atom": 2.9, "centre_eV": -5.26, "lower_mark_eV": -7.7, "upper_mark_eV": -1.4}}, "states_at_the_fermi_level_per_eV_per_atom": 0.31, "mean_states_per_eV_per_atom_in_ranges_from_the_fermi_level": {"−1.5 to 0 eV": 0.52, "−0.3 to 0 eV": 0.33, "0 to 0.3 eV": 0.41, "0 to 1.5 eV": 0.68}, "shares_at_the_fermi_level_percent": {"Fe 3d": 42, "Pt 5d": 32, "Ge 4p": 13, "Ge 4s": 3, "the rest": 10}, "states_at_the_fermi_level_per_eV_per_atom_of_its_element": {"Pt 5d": 0.2, "Fe 3d": 0.53, "Ge 4s": 0.033, "Ge 4p": 0.16}}, "structure": {"cell": {"a": 7.275, "b": 7.724, "c": 8.272}, "sites": [["Pt", "8f", 0.25, 0.25, 0.25], ["Pt", "8h", 0, 0.1956, 0], ["Fe", "8g", 0.3274, 0, 0], ["Ge", "8i", 0, 0, 0.2408]], "relaxed_in": "r²SCAN", "starting_structure": "a calculated one from the Alexandria database"}, "ground_state": {"method": "r²SCAN", "program": "our DFT code", "energy_above_hull_meV_per_atom": 121, "magnetic_order": "antiferromagnetic"}, "notes_on_the_results": {"notes": ["Within 1.5 eV of the Fermi level the density of states, per eV and atom and averaged over about 0.1 eV, is highest (1.10) at +1.00 eV. It stays above half of that from +0.48 to +1.48 eV. Within 1.5 eV of the Fermi level it is lowest (0.30) at −0.05 eV."]}, "run_times": {"this_property": ["Our DFT code, r²SCAN single point with density of states (16 atoms, 245 k-points, 1,296-point k-mesh for the density of states, spin-polarised): 1.8 min on 16 vCPUs (AMD EPYC)."]}}